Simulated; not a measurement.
{"formula": "CaPtSi2", "space_group": "Cmcm", "property": "electric field gradients and quadrupole couplings", "method": {"name": "r²SCAN", "program": "dft", "known_error": "These runs use's own PAW data, which differ from the ground state's."}, "notes": ["The gradients are for atoms at rest. Vzz is the tensor's principal value of largest size. A coupling is the size of eQVzz/h, for the isotope's tabulated quadrupole moment Q (Stone, IAEA, INDC(NDS)-0833, 2021). A site's number counts its element's sites in the structure's order.", "Spin–orbit coupling is left out, which can move the gradients at and beside Pt. In our tests it moved some heavy elements' by next to nothing, and Bi's in Bi₂Se₃ by over half.", "We haven't compared a gradient at Pt with measurement, so the known error doesn't cover it."], "caution": "The crystal's structure or ground state is in some doubt; see the notes after the results.", "structure": {"cell": {"a": 4.342, "b": 15.502, "c": 8.625}, "sites": [["Ca", "4a", 0, 0, 0], ["Ca", "4c", 0, 0.199, 0.25], ["Pt", "8f", 0, 0.3507, 0.4994], ["Si", "4c", 0, 0.4179, 0.25], ["Si", "4c", 0, 0.5695, 0.25], ["Si", "8f", 0, 0.1955, 0.6052]], "relaxed_in": "r²SCAN", "starting_structure": "a calculated one from the Alexandria database"}, "values": {"sites": {"Ca1": {"Vzz_1e21_V_per_m2": 2.15, "asymmetry": 0.5, "isotope": "43Ca", "quadrupole_coupling_size_MHz": 2.12, "highest_NQR_line_MHz": 0.442}, "Ca2": {"Vzz_1e21_V_per_m2": 1.57, "asymmetry": 0.69, "isotope": "43Ca", "quadrupole_coupling_size_MHz": 1.55, "highest_NQR_line_MHz": 0.315}, "Pt": {"Vzz_1e21_V_per_m2": -19.2, "asymmetry": 0.67, "Vzz_axis": "at 39° to its shortest bond (to Si)"}, "Si1": {"Vzz_1e21_V_per_m2": 5.47, "asymmetry": 0.62}, "Si2": {"Vzz_1e21_V_per_m2": -1.78, "asymmetry": 0.23}, "Si3": {"Vzz_1e21_V_per_m2": 3.01, "asymmetry": 0.59}}}, "ground_state": {"method": "r²SCAN", "program": "dft", "energy_above_hull_meV_per_atom": 29, "magnetic_order": "none"}, "notes_on_the_results": {"notes": ["By Löwdin's projections in the DFT code, Pt's d orbitals hold 8.95 electrons, and dxy + dx²−y² − (dxz + dyz)/2 − dz² is −0.01, with z along the axis of Vzz. These counts move charge from anions to cations, so they compare only between sites with like neighbours, and to about 0.03 electron. A positive imbalance makes Vzz more positive, but uneven p orbitals, which aren't counted, often outweigh it.", "The gradient at Pt is what is left of large parts that cancel.", "At Ca1, Ca2, Si1, Si2 and Si3, a coarser mesh of k-points may change the gradient by up to a quarter, or by 0.04 × 10²¹ V/m² where it is small.", "The remaining notes are on the crystal's structure and ground state.", "Another structure of this formula, one from OQMD in space group Cmcm too but with its atoms arranged differently, lies 19 meV per atom below the crystal."]}, "run_times": {"this_property": ["r²SCAN single point with electric field gradients (16 atoms, 640 k-points): 1.9 min on 4 vCPUs (Intel Xeon).", "r²SCAN single point with electric field gradients on a coarser k-mesh as a check (16 atoms, 288 k-points): 53 s on 4 vCPUs (Intel Xeon).", "r²SCAN single point (16 atoms, 288 k-points): 15 s on 16 vCPUs (AMD EPYC).", "Together these used 15 vCPU-minutes."]}}